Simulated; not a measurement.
{"formula": "C9H12N2O5", "space_group": "P2_1", "property": "electric field gradients and quadrupole couplings", "method": {"name": "r²SCAN+rVV10", "program": "dft", "known_error": "In our tests on 74 crystals, 83 quadrupole couplings of various elements lay typically 10% from the measured ones, and within 25% four times in five, though small ones can be far off."}, "notes": ["The gradients are for atoms at rest. Vzz is the tensor's principal value of largest size. A coupling is the size of eQVzz/h, for the isotope's tabulated quadrupole moment Q (Stone, IAEA, INDC(NDS)-0833, 2021). A site's number counts its element's sites in the structure's order.", "Our tests had no ²H, and no ¹⁴N in a molecule. Where water or a CH₃, NH₃ or NH₄ group turns, a measured coupling is an average, and can be far smaller.", "The remaining notes are on the crystal's structure and ground state.", "In a crystal of molecules, the gap in r²SCAN+rVV10 was typically 35 to 45% narrower than by G₀W₀ in our tests."], "caution": "Some of these results are doubtful; see the notes after them.", "values": {"sites": {"C1": {"Vzz_1e21_V_per_m2": 1.87, "asymmetry": 0.42}, "C2": {"Vzz_1e21_V_per_m2": -0.36, "asymmetry": 0.72}, "C3": {"Vzz_1e21_V_per_m2": 1.83, "asymmetry": 0.44}, "C4": {"Vzz_1e21_V_per_m2": 3.98, "asymmetry": 0.59}, "C5": {"Vzz_1e21_V_per_m2": 3.79, "asymmetry": 0.32}, "C6": {"Vzz_1e21_V_per_m2": 0.44, "asymmetry": 0.77}, "C7": {"Vzz_1e21_V_per_m2": 4.04, "asymmetry": 0.59}, "C8": {"Vzz_1e21_V_per_m2": 3.58, "asymmetry": 0.19}, "C9": {"Vzz_1e21_V_per_m2": 2.6, "asymmetry": 0.58}, "H1": {"Vzz_1e21_V_per_m2": 2.76, "asymmetry": 0.02, "isotope": "2H", "quadrupole_coupling_size_MHz": 0.191, "highest_NQR_line_MHz": 0.144}, "H2": {"Vzz_1e21_V_per_m2": 2.67, "asymmetry": 0.04, "isotope": "2H", "quadrupole_coupling_size_MHz": 0.184, "highest_NQR_line_MHz": 0.14}, "H3": {"Vzz_1e21_V_per_m2": 2.7, "asymmetry": 0.03, "isotope": "2H", "quadrupole_coupling_size_MHz": 0.186, "highest_NQR_line_MHz": 0.141}, "H4": {"Vzz_1e21_V_per_m2": 2.55, "asymmetry": 0.06, "isotope": "2H", "quadrupole_coupling_size_MHz": 0.176, "highest_NQR_line_MHz": 0.135}, "H5": {"Vzz_1e21_V_per_m2": 2.78, "asymmetry": 0.05, "isotope": "2H", "quadrupole_coupling_size_MHz": 0.192, "highest_NQR_line_MHz": 0.147}, "H6": {"Vzz_1e21_V_per_m2": 3.7, "asymmetry": 0.16, "isotope": "2H", "quadrupole_coupling_size_MHz": 0.256, "highest_NQR_line_MHz": 0.202}, "H7": {"Vzz_1e21_V_per_m2": 2.9, "asymmetry": 0.17, "isotope": "2H", "quadrupole_coupling_size_MHz": 0.2, "highest_NQR_line_MHz": 0.159}, "H8": {"Vzz_1e21_V_per_m2": 2.65, "asymmetry": 0.02, "isotope": "2H", "quadrupole_coupling_size_MHz": 0.183, "highest_NQR_line_MHz": 0.139}, "H9": {"Vzz_1e21_V_per_m2": 3.76, "asymmetry": 0.14, "isotope": "2H", "quadrupole_coupling_size_MHz": 0.26, "highest_NQR_line_MHz": 0.204}, "H10": {"Vzz_1e21_V_per_m2": 2.7, "asymmetry": 0.08, "isotope": "2H", "quadrupole_coupling_size_MHz": 0.186, "highest_NQR_line_MHz": 0.143}, "H11": {"Vzz_1e21_V_per_m2": 2.59, "asymmetry": 0.06, "isotope": "2H", "quadrupole_coupling_size_MHz": 0.179, "highest_NQR_line_MHz": 0.137}, "H12": {"Vzz_1e21_V_per_m2": 2.8, "asymmetry": 0.16, "isotope": "2H", "quadrupole_coupling_size_MHz": 0.193, "highest_NQR_line_MHz": 0.153}, "O1": {"Vzz_1e21_V_per_m2": -15.3, "asymmetry": 0.19, "isotope": "17O", "quadrupole_coupling_size_MHz": 9.45, "highest_NQR_line_MHz": 2.81}, "O2": {"Vzz_1e21_V_per_m2": -15.2, "asymmetry": 0.21, "isotope": "17O", "quadrupole_coupling_size_MHz": 9.44, "highest_NQR_line_MHz": 2.81}, "O3": {"Vzz_1e21_V_per_m2": -16.6, "asymmetry": 0.94, "isotope": "17O", "quadrupole_coupling_size_MHz": 10.3, "highest_NQR_line_MHz": 2.74}, "O4": {"Vzz_1e21_V_per_m2": -16.4, "asymmetry": 0.89, "isotope": "17O", "quadrupole_coupling_size_MHz": 10.1, "highest_NQR_line_MHz": 2.73}, "O5": {"Vzz_1e21_V_per_m2": -14.1, "asymmetry": 0.37, "isotope": "17O", "quadrupole_coupling_size_MHz": 8.76, "highest_NQR_line_MHz": 2.56}, "N1": {"Vzz_1e21_V_per_m2": -6.33, "asymmetry": 0.42, "Vzz_axis": "at 87° to the line to its nearest atom, an H", "isotope": "14N", "quadrupole_coupling_size_MHz": 3.13, "highest_NQR_line_MHz": 2.68}, "N2": {"Vzz_1e21_V_per_m2": -6.43, "asymmetry": 0.43, "Vzz_axis": "at 84° to the line to its nearest atom, an H", "isotope": "14N", "quadrupole_coupling_size_MHz": 3.18, "highest_NQR_line_MHz": 2.73}}}, "structure": {"cell": {"a": 7.314, "b": 6.751, "c": 9.357, "beta": 107.68}, "sites": [["C", "2a", 0.0149, 0, 0.1164], ["C", "2a", 0.0699, 0.4316, 0.7565], ["C", "2a", 0.0764, 0.0115, 0.3914], ["C", "2a", 0.0742, 0.2092, 0.7504], ["C", "2a", 0.1555, 0.1632, 0.1896], ["C", "2a", 0.25, 0.0824, 0.3476], ["C", "2a", 0.2641, 0.527, 0.7884], ["C", "2a", 0.3812, 0.2256, 0.4575], ["C", "2a", 0.4239, 0.2063, 0.8293], ["H", "2a", 0.0105, 0.1363, 0.4311], ["H", "2a", 0.0956, 0.8769, 0.0889], ["H", "2a", 0.096, 0.5463, 0.9849], ["H", "2a", 0.0788, 0.3008, 0.1955], ["H", "2a", 0.112, 0.8982, 0.4785], ["H", "2a", 0.2116, 0.4583, 0.425], ["H", "2a", 0.2477, 0.9646, 0.7752], ["H", "2a", 0.3371, 0.9542, 0.3369], ["H", "2a", 0.3544, 0.3182, 0.1358], ["H", "2a", 0.4662, 0.145, 0.5568], ["H", "2a", 0.4843, 0.2892, 0.4055], ["H", "2a", 0.4493, 0.9838, 0.1296], ["O", "2a", 0.0751, 0.614, 0.2815], ["O", "2a", 0.2838, 0.7056, 0.7778], ["O", "2a", 0.2822, 0.3768, 0.5096], ["O", "2a", 0.2836, 0.1956, 0.1037], ["O", "2a", 0.4271, 0.6111, 0.14], ["N", "2a", 0.2471, 0.1163, 0.7788], ["N", "2a", 0.4222, 0.4088, 0.8415]], "relaxed_in": "r²SCAN+rVV10", "starting_structure": "a measured one from the Crystallography Open Database"}, "ground_state": {"method": "r²SCAN+rVV10", "program": "dft", "energy_above_hull_meV_per_atom": 161, "magnetic_order": "none"}, "notes_on_the_results": {"notes": ["By Löwdin's projections, N1's p orbital along the axis of Vzz holds 1.56 electrons, and the two across it 1.25 each on average; N2's p orbital along the axis of Vzz holds 1.56 electrons, and the two across it 1.25 each on average. These counts move charge from anions to cations, so they compare only between sites with like neighbours, and to about 0.03 electron. In our tests such counts followed large changes of a gradient, but not always those of about 10%.", "Where the asymmetry is near 1, Vzz's sign and axis say little.", "The remaining notes are on the crystal's structure and ground state.", "Its volume ends 6% smaller than in the measured structure from which it began. The calculation leaves out thermal and zero-point expansion."]}, "run_times": {"this_property": ["r²SCAN+rVV10 single point with electric field gradients (56 atoms, 90 k-points): 31 s on 16 vCPUs (Intel Xeon).", "r²SCAN+rVV10 single point (56 atoms, 90 k-points): 67 s on 16 vCPUs (Intel Xeon).", "Together these used 26 vCPU-minutes."]}}